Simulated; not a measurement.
{"formula": "Fe2As", "space_group": "P4/nmm", "property": "relaxed structure and formation energy", "method": {"name": "r²SCAN", "program": "dft", "known_error": "On magnetic metals in our tests, it missed measured formation enthalpies by 0.08 eV per atom and volumes by 2% on average. Its competing phases and elements may have used one too. Put on one zero, their energies agreed within 0.13 meV per atom in nine of ten, but about one magnetic run in fifty ended in another state."}, "notes": ["The hull is built from a list of measured and predicted phases of these elements, in the same method. Most of those were relaxed by a learned potential and then loosely by DFT, which in a few left the potential's cell as it was.", "In our tests the cohesive energies of 22 transition metals missed by 0.4 eV per atom on average, and a compound carries its elements' errors in proportion.", "The states at the Fermi level are averaged over about 0.1 eV.", "A label such as Fe1 counts that element's sites, in the structure's order.", "r²SCAN puts the magnetic metals Cr, Fe and Co too low in energy beside many of their compounds, so one that has been made can seem unstable, most of all where that element is among its competing phases. In our tests, the formation energies of CoSb, Co₂P, Zr₂Co, HfCo₂, FeGe, FeSi and Cr₃Si lay about 0.1 to 0.2 eV per atom above measured ones, but those of Pt's alloys with Cr or Fe (CrPt₃, FePt, FePt₃ and Fe₃Pt) lay about as far below.", "r²SCAN can give a metal moments that are too large, or that the real one lacks, and can choose the wrong order."], "caution": "Some of these results are doubtful; see the notes after them.", "values": {"formation_energy_eV_per_atom": -0.034, "energy_above_hull_meV_per_atom": 42, "cohesive_energy_eV_per_atom": 4.1, "band_gap_eV": 0.0, "states_at_fermi_level_per_eV_per_atom": 0.43, "unenhanced_sommerfeld_coefficient_mJ_per_K2_per_mol_of_atoms": 1.02, "density_g_per_cm3": 7.39, "volume_Å3_per_atom": 13.98, "magnetic_order": "antiferromagnetic", "kind_of_order_is_decided_in_this_method": true, "net_moment_μB_per_formula_unit": 0.0, "dimensions_of_bonding": 3, "is_polar": false, "nearest_neighbours_Å": {"Fe–Fe": 2.49, "Fe–As": 2.5}, "neighbours": {"Fe1": "8 Fe (4 at 2.49 and 4 at 2.71 Å) and 4 As at 2.50 Å [FeAs₄ tetrahedron, angles 100 to 114°]", "Fe2": "4 Fe at 2.49 Å and 5 As (1 at 2.51 and 4 at 2.71 Å) [1 more As at 3.21 Å]", "As": "9 Fe (4 at 2.50, 1 at 2.51 and 4 at 2.71 Å)"}, "lowest_mixture_of_other_formulas": [{"formula": "FeAs", "space_group": "Pnma", "share_of_atoms": 0.615, "formation_energy_eV_per_atom": -0.105, "structure_is_from": "the Materials Project"}, {"formula": "Fe14As", "space_group": "P-1", "share_of_atoms": 0.385, "formation_energy_eV_per_atom": -0.029, "structure_is_from": "our own calculations"}], "energy_above_that_mixture_meV_per_atom": 42}, "measured": ["Measured at an unlisted temperature: a = 3.627 Å and c = 5.973 Å (Arkiv foer Kemi, Mineralogi och Geologi, B 12, 1, 1935; COD 1011298). Cells that old were often given in kX units, and so may be 0.2% too short. The relaxed volume is 6.8% larger. In the measured cell, the relaxed fractional coordinates put the farthest atom 0.30 Å from its measured place. One Fe atom's 4 nearest Fe in the measured crystal lie at a mean of 2.68 Å, and in the relaxed one the same atoms lie at a mean of 2.49 Å. Either the calculation or the measurement may be at fault, since published coordinates are often much less sure than the cell.", "The measured magnetic order is antiferromagnetic, with k = (0, 0, 1/2), by electron diffraction, on a single crystal (Nguyen et al., arXiv:2211.10423, 2022).", "The measured ordered moment of its Fe atoms is 2.05 μB, on the Fe site with the larger moment (quoted by Griffin and Spaldin, arXiv:1108.2963, 2011).", "The measured Néel temperature is 353 K, by differential scanning calorimetry, on a single crystal (Yang et al., Physical Review B, 2020).", "The measured direction of the moments is along a, at 4 K, by torque magnetometry, on a single crystal (Yang et al., arXiv:2006.04192, 2020).", "The measured bulk modulus is 168.6 GPa, by x-ray diffraction under pressure (Dai et al., Crystals, 2020).", "The measured Debye temperature is 296 K, from the low-temperature heat capacity, on a polycrystal (Zocco et al., arXiv:1207.6272, 2012).", "A real order can be non-collinear, or repeat over a longer distance than any of the few arrangements that are calculated.", "An ordered moment that is measured by neutrons includes the orbital part, and in an antiferromagnet is lowered by zero-point fluctuations of the spins, while a calculated one is the spin within a sphere.", "Measured: band gap 0 eV (metallic, no gap).", "Measured: volume 13.10 Å³/atom (diffraction)."], "structure": {"origin_choice": 2, "cell": {"a": 3.83, "c": 5.72}, "sites": [["Fe", "2a", 0.75, 0.25, 0], ["Fe", "2c", 0.25, 0.25, 0.2793], ["As", "2c", 0.25, 0.25, 0.7186]], "relaxed_in": "r²SCAN", "before_relaxation": {"source": "a measured one from the Crystallography Open Database", "space_group": "P4/nmm", "origin_choice": 2, "cell": {"a": 3.627, "c": 5.973}, "sites": [["Fe", "2a", 0.75, 0.25, 0], ["Fe", "2c", 0.25, 0.25, 0.33], ["As", "2c", 0.25, 0.25, 0.735]]}}, "notes_on_the_results": {"notes": ["DFT reaches this structure both by itself and after a learned potential has taken the relaxation's first steps. No distortion of lower symmetry was looked for, except any that an order of spins or orbitals brings, so the crystal may be unstable against one.", "Its volume ends 7% larger than in the measured structure from which it began, which is beyond the usual error.", "Through its 4 As, Fe1 shares edges with 8 Fe, and corners with 16 Fe (Fe–As–Fe 100 to 130°). Through its 5 As, Fe2 shares edges with 12 Fe, and corners with 16 Fe (Fe–As–Fe 123 to 180°).", "The formation energy is relative to ferromagnetic bcc Fe and black As (not its usual form).", "Learned potentials relaxed some other structures of this formula and put them higher, and DFT didn't calculate them, so one may still be lower. The nearest is in space group P-62m, and is estimated to lie about 55 meV per atom higher.", "The relaxed crystal is itself among the listed phases, one from the Materials Project, and the Materials Project or the COD lists a sample in its space group."]}, "run_times": {"relaxation_and_ground_state": ["r²SCAN single point, 11 runs: from 6 s (6 atoms, 500 k-points, light settings) to 29 s (6 atoms, 972 k-points, spin-polarised) on 4 vCPUs, summing to 3.0 min.", "r²SCAN single point, 9 runs (spin-polarised): from 8 s (12 atoms, 256 k-points, light settings) to 18 s (24 atoms, 128 k-points, light settings) on 16 vCPUs (AMD EPYC), summing to 93 s.", "r²SCAN relaxation, 6 runs (spin-polarised): from 13 s (6 atoms, 490 k-points, 8 steps) to 60 s (24 atoms, 128 k-points, 8 steps) on 16 vCPUs (AMD EPYC), summing to 2.8 min.", "r²SCAN relaxation (6 atoms, 192 k-points, spin-polarised, 6 steps): 18 s on 4 vCPUs (AMD EPYC).", "r²SCAN single point (6 atoms, 500 k-points, spin-polarised, light settings): 24 s on 4 vCPUs (Intel Xeon).", "r²SCAN single point with band energies (12 atoms, 486 k-points, bands at 126 k-points, spin-polarised): 18 s on 16 vCPUs (AMD EPYC).", "Together these used 90 vCPU-minutes."]}}